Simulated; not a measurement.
{"formula": "HfTiRh", "space_group": "P4/nmm", "property": "plasma frequency and Fermi velocity", "method": {"name": "r²SCAN", "program": "The DFT code and BoltzTraP2 26.3.1", "known_error": "In our tests on 28 metals, its plasma frequencies missed the measured ones by 13% in the median and were mostly too high, most of all in the magnets Fe and FeSn, at 1.7 and 2.6 times the measured."}, "notes": ["BoltzTraP2 interpolated the bands from 462 irreducible k-points. The sums over the Fermi surface are at 300 K, without spin–orbit coupling. The plasma frequency is Drude's, unscreened. All electrons are taken to have one mean free path λ, which isn't calculated. Correlations that make electrons heavier are left out."], "structure": {"origin_choice": 2, "cell": {"a": 3.135, "c": 10.316}, "sites": [["Hf", "2c", 0.25, 0.25, 0.101], ["Ti", "2c", 0.25, 0.25, 0.4174], ["Rh", "2c", 0.25, 0.25, 0.7291]], "relaxed_in": "r²SCAN", "starting_structure": "a calculated one from the Open Quantum Materials Database"}, "values": {"plasma_frequency_eV": 3.62, "rms_fermi_velocity_1e5_m_per_s": 4.02, "resistivity_times_mean_free_path_1e-16_ohm_m2": 16.0, "lowest_plasma_frequency_eV": 3.07, "highest_plasma_frequency_eV": 3.87, "resistivity_times_mean_free_path_along_best_axis_1e-16_ohm_m2": 14.2, "resistivity_times_mean_free_path_along_worst_axis_1e-16_ohm_m2": 21.6}, "ground_state": {"method": "r²SCAN", "program": "dft", "energy_above_hull_meV_per_atom": 22, "magnetic_order": "none"}, "notes_on_the_results": {"notes": ["The plasma frequency is 3.87 eV in the ab plane and 3.07 along c, with a root mean square of 3.62. On their own k-mesh, these sums have 0.53 states per eV and atom at the Fermi level.", "The resistivity times λ is 14.2 × 10⁻¹⁶ Ω m² in the ab plane and 21.6 along c, with a harmonic mean of 16.0."]}, "run_times": {"this_property": ["r²SCAN single point with band energies, 4 runs (6 atoms, 486 k-points): from 9 s (bands at 84 k-points) to 29 s (bands at 320 k-points) on 4 vCPUs (AMD EPYC), summing to 80 s.", "r²SCAN single point with band energies (6 atoms, 486 k-points, bands at 462 k-points): 11 s on 16 vCPUs (AMD EPYC).", "BoltzTraP2, band interpolation and Boltzmann transport, 3 runs (6 atoms, 6 bands): from 3 s (84 irreducible k-points) to 5 s (207 irreducible k-points) on 4 vCPUs (AMD EPYC), summing to 12 s.", "Together these used 9.1 vCPU-minutes."]}}